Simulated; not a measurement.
{"title": "A matched pair for the selective deposition of Mo: MoCl₅, with OctSH as the inhibitor, on TiN(100) and on SiO₂", "precursor": "MoCl₅ [molybdenum pentachloride]", "inhibitor": "OctSH [1-octanethiol]", "co-reactant": "H₂ [hydrogen]", "series": ["Selective deposition: each precursor, after OctSH [1-octanethiol], on two surfaces. The first is bare TiN(100), and the second is amorphous SiO₂ with 4.1 OH per nm²", "Selective deposition: MoCl₅ [molybdenum pentachloride], after each inhibitor, on two surfaces. The first is bare TiN(100), and the second is amorphous SiO₂ with 4.1 OH per nm²"], "method": "Plane-wave PAW DFT, on periodic slabs. Learned potentials quenched any glass and proposed the poses and paths, and r²SCAN+rVV10 refined the lowest, so it gives the structures, bond lengths and charges. The other functionals' energies are single points on those structures, with hybrids only where the slab has a gap. A lower pose or path may exist, and only a few sorts of first reaction were searched. On a layer those were up to three sorts at what is left of the surface, and one attack on the inhibitor.", "known_errors": "Such calculations failed our test of whether they predict a measured selectivity. A kinetic rule, which we fixed beforehand, turned their energies into a call of growth on one surface, on the other, or with no selectivity. It was right for 22 of 50 published cases (44%), where always saying “no selectivity” is right for 25. Of the 25 selective cases it got 6 and had 3 backwards, and it called 9 of the other 25 selective. Where all the functionals agreed it was right for 19 of 38. On 24 further cases it got 11, as does that same guess. This tests the slabs, the energies and that rule together, and says nothing of any one energy's accuracy. The simpler comparisons of rates that are given here weren't tested themselves, and neither they nor the methods' agreement should be read as a forecast of whether or where a film grows. Each surface is one small, ideal patch, which is taken to stay as it is. A rate is that of the most reactive site that was found, however scarce, so a face with few such sites can seem as reactive as one with many. Steps, grain boundaries, dirt, later reactions, the precursor's decomposition in the gas and the growth of nuclei are left out, so a ratio of first steps' rates isn't a film's selectivity. This method's transition states missed our check against measurements: r²SCAN+rVV10 put 18 of 19, mostly of small molecules on silicon and metals, lower against the gas than experiments do, and was off by 0.38 eV on average (76% of their mean size, or 3.7 decades in a rate at 250 °C), and rev-vdW-DF2 by 0.30 eV (59%). A second check judged r²SCAN+rVV10's mean errors by pass marks that we fixed beforehand. Its measurements are mostly of small molecules, and its desorptions mostly of weakly bound ones, near 200 K. The 55 free-energy barriers to desorption from metals were 22% off, mostly too high, which passes, but is no better than guessing one value for all (rev-vdW-DF2 was 30% off, mostly too low, and misses). Without Au and Ag r²SCAN+rVV10's error is 32%, which would miss. The 31 on bare oxides and graphite were 18% off, which passes (rev-vdW-DF2 was 29% off, and misses). The 20 prefactors of desorption were 1.5 decades off, mostly too high, which only just passes, but is no better than guessing one value for all. The 16 free-energy barriers to a first reaction on metals were 26% off, mostly too low, which misses (rev-vdW-DF2 was 26% off, mostly too low, and misses). The 14 free-energy barriers to a layer's decomposition on metals were 51% off, mostly too high, which misses, and is no better than guessing one value for all (rev-vdW-DF2 was 50% off, and misses). The worst was four times too high, in a perfect layer that left its fragments no free site, and 3 more layers gave no value. The 10 chances that a precursor reacts at a collision were 4.2 decades off, too high in 8, which misses, and is no better than guessing one value for all (rev-vdW-DF2 was 4.0 decades off, too high in 8, and misses). About half of those references are our estimates from the dose that saturates a face, whereas the calculation is for its best site. The 12 chances that H₂ or CH₄ reacts at a collision with a metal were 1.6 decades off, too high in 12, which passes (rev-vdW-DF2 was 1.0 decades off, too high in 10, and passes). The 43 full layers' densities were 27% off, which misses. On metals the outcome was right for 42 of 43 molecules that react on heating, and 18 of 27 that leave whole, which misses. Another 5 of its slowest cases hadn't ended. No rate was checked for a precursor of Mo, Ru or Hf, on a native oxide, or for any precursor on a layer. The SiO₂ slab isn't in its lowest form. The values here count from the slab as it was prepared, unless they say otherwise.", "definitions": "Energies are electronic ones, in eV, with no zero-point term. A binding energy, a top and a reaction energy count from the surface and the molecule apart, and are negative where they lie lower. A reaction's top is its highest saddle, or what stands in for one, and its products may lie higher still. Its barrier is that top above the whole molecule's bound state, as it's given. No barrier was searched between that state and the gas or a path's start, so the desorption barrier is taken as the binding's size. A reaction's values are those of the site where its path was followed, and its product may lie lower at another. A table of the fastest reaction's rates takes each method's own fastest at each temperature. But on a layer each reaction's way in from the gas was followed too, and gives the top where it's the harder step. A layer's loss counts from the intact layer, with any co-reactant apart. It's that of one of the better-held molecules, so a weaker one may go sooner, and the last ones later. A method that has no value for it is given r²SCAN+rVV10's in the fates. Those and the uptakes are a freshly dosed layer's, before any co-reactant. A star marks what is bound to the surface, and ·H a molecule or ligand that has taken up a hydrogen.", "rates": {"about": "Rates are by transition-state theory, from each named method's energies on r²SCAN+rVV10's structures, with a value for each temperature. The spread is the range of the methods' logarithms. rev-vdW-DF2 and optB88-vdW are close kin, so their agreement shows little. Gases are ideal, with their translation, rigid rotation, symmetry number and spin. Calculated vibrations are r²SCAN+rVV10's harmonic ones, of the whole molecule and of the surface's light atoms that it engages. A small imaginary one counts as real, and any under 50 cm⁻¹ is raised to that. Vibrations from the clean face are r²SCAN+rVV10's harmonic ones for the same sort of state without the inhibitor, so they leave out any entropy that crowding takes. Estimated vibrations come from a rule of ours, which turns a gas's rigid motions into soft vibrations and is fitted to calculated ones, so their prefactors are only typical ones. On 919 calculated states, most of them outside that fit, it misses the free energy's thermal part by 12% on average (about 13-fold in a rate at 280 °C), and by far more with bulky ligands, so it's shifted to match a like calculated state where there is one. Every site is taken to cover 0.2 nm², to match the calculated one, to ignore its neighbours and to trap each molecule that strikes it while it's empty. Desorption follows from that by detailed balance. “At once” marks a constant over kT/h, about 10¹³ s⁻¹, where this theory fails and no spread is given. A reaction's rate is how fast an unreacted site is converted for good, if that were its only reaction. A product can fall back until its by-product leaves, or until a further step uses it up, which is assumed to take a second. Only the time that a site spends unreacted is counted, so a rate can exceed that step's. A layer's group that leaves as a molecule counts as lost only once it's in the gas. An H atom that splits off an arriving molecule on a metal is assumed not to return. The rate includes the wait for a molecule, so it can't exceed the collisions, and methods that all reach that limit may still differ on the barrier. Tunnelling, other conformers and a weakly bound molecule's free gliding are left out, so the spread isn't the whole error. These are single steps on an ideal face, and not rates of growth.", "celsius": [250, 400, 550], "pressures_Pa": {"precursor": 10, "inhibitor": 100, "co-reactant": 100}}, "surfaces": {"TiN(100)": {"is": "bare TiN(100)", "work_function_eV": {"r²SCAN+rVV10": 2.79}}, "SiO₂": {"is": "amorphous SiO₂ with 4.1 OH per nm²", "note": "This is one patch of 1.5 nm² of one glass, whose sites differ from each other and from other patches'. It has strained small rings, and hollows about 5 Å deep.", "slab's_band_edges_from_the_vacuum_eV": {"r²SCAN+rVV10": {"highest_filled": -8.15, "lowest_empty": -1.93}, "HSE06-D3(BJ)": {"highest_filled": -9.09, "lowest_empty": -1.75}}}}, "precursor_on_the_clean_surfaces": {"TiN(100)": {"cell": "1.16 nm², 104 atoms before the gas, 3×3 k-points and 510 eV", "whole_molecule": {"held_by": "4 bonds between its Cl and the face's Ti and 1 bond between its Mo and the face's N", "shortest_distances_Å": {"its Cl to the face's Ti": 2.42, "its Mo to the face's N": 2.23}, "its_most_stretched_bond": "Mo–Cl, by 10%", "bader_charge_of_the_bound_molecule_e": -1.43, "binding_energy_eV": {"r²SCAN+rVV10": -6.57, "rev-vdW-DF2": -5.69, "optB88-vdW": -5.89, "spread": "0.88 eV (13%)"}, "vibrations": "calculated", "desorption": {"log10_prefactor_per_second_at_400_C": 18.9, "log10_rate_constant_per_second": {"r²SCAN+rVV10": [-43.1, -29.3, -20.5], "rev-vdW-DF2": [-34.6, -22.7, -15.1], "optB88-vdW": [-36.6, -24.2, -16.4], "spread": [8.5, 6.6, 5.4]}}}, "fastest_reaction_by_r²SCAN+rVV10_at_400_C": {"equation": "MoCl₅ → MoCl₄* + Cl*", "doubts": ["Some of these results are doubtful; see the notes after them."], "sort": "scission of its Mo–Cl bond", "lengths_at_its_top_Å": {"Mo–Cl, parting": 3.46}, "bader_charge_of_the_gas's_atoms_at_its_end_e": -1.78, "reaction_energy_eV": {"r²SCAN+rVV10": -6.79, "rev-vdW-DF2": -5.97, "optB88-vdW": -6.19, "spread": "0.82 eV (12%)"}, "vibrations": "calculated", "log10_prefactor_per_second_at_400_C": 12.8, "notes_on_the_results": {"doubts": ["By r²SCAN+rVV10 at 400 °C its product mostly falls back, so its rate rests on the assumed further step, and would be higher if that is quicker."]}}}, "SiO₂": {"cell": "1.45 nm², 101 atoms before the gas, 1×1 k-points and 540 eV", "whole_molecule": {"held_by": "1 bond between its Mo and the face's O and 1 hydrogen bond between its Cl and the face's H", "shortest_distances_Å": {"its Mo to the face's O": 2.28, "its Cl to the face's H": 2.11}, "bader_charge_of_the_bound_molecule_e": -0.04, "binding_energy_eV": {"r²SCAN+rVV10": -1.08, "rev-vdW-DF2": -0.9, "optB88-vdW": -1.18, "HSE06-D3(BJ)": -1.15, "spread": "0.28 eV (26%)"}, "vibrations": "calculated", "desorption": {"log10_prefactor_per_second_at_400_C": 17.6, "log10_rate_constant_per_second": {"r²SCAN+rVV10": [8.3, 10.4, 11.7], "rev-vdW-DF2": [10.0, 11.7, 12.8], "optB88-vdW": [7.4, 9.7, 11.1], "HSE06-D3(BJ)": [7.6, 9.9, 11.3], "spread": [2.6, 2.0, 1.7]}}}, "fastest_reaction_by_r²SCAN+rVV10_at_400_C": {"equation": "O–H* + MoCl₅ → O–MoCl₄* + HCl", "doubts": ["Some of these results are doubtful; see the notes after them."], "sort": "exchange of its Cl with the face's O–H", "lengths_at_its_top_Å": {"O–H, parting": 1.83, "H–Cl, forming": 1.31, "Mo–O, forming": 1.96}, "reaction_energy_with_the_by_product_in_the_gas_eV": {"r²SCAN+rVV10": -0.2, "rev-vdW-DF2": -0.15, "optB88-vdW": -0.4, "HSE06-D3(BJ)": -0.35, "spread": "0.25 eV (125%)"}, "the_same_with_the_product_settled_to_a_lower_form_which_the_rates_do_not_use_eV": {"r²SCAN+rVV10": -0.67, "rev-vdW-DF2": -0.5, "optB88-vdW": -0.65, "HSE06-D3(BJ)": -0.72, "spread": "0.22 eV (33%)"}, "desorption_barrier_of_the_by_product_eV": {"r²SCAN+rVV10": 0.34, "rev-vdW-DF2": 0.31, "optB88-vdW": 0.4, "HSE06-D3(BJ)": 0.37, "spread": "0.09 eV (26%)"}, "vibrations": "calculated", "log10_prefactor_per_second_at_400_C": 13.3, "notes_on_the_results": {"doubts": ["Another proposed path, which might be lower, came to nothing in DFT."]}}, "other_reactions": [{"equation": "MoCl₅ → MoCl₄* + Cl*", "no_result": "DFT followed it, but its top, its product or its rate was unsound, so its values are left out. As calculated it wasn't clearly faster than those that are given, though it might be."}]}}, "inhibitor_on_the_clean_surfaces": {"TiN(100)": {"cell": "1.78 nm², 160 atoms before the gas, 3×3 k-points and 510 eV", "whole_molecule": {"held_by": "1 bond between its S and the face's Ti", "shortest_distances_Å": {"its S to the face's Ti": 2.69}, "bader_charge_of_the_bound_molecule_e": -0.07, "binding_energy_eV": {"r²SCAN+rVV10": -1.51, "rev-vdW-DF2": -1.31, "optB88-vdW": -1.56, "spread": "0.25 eV (17%)"}, "vibrations": "calculated", "desorption": {"log10_prefactor_per_second_at_400_C": 19.2, "log10_rate_constant_per_second": {"r²SCAN+rVV10": [5.5, 8.6, 10.5], "rev-vdW-DF2": [7.5, 10.1, 11.8], "optB88-vdW": [5.1, 8.2, 10.2], "spread": [2.4, 1.9, 1.6]}}}, "fastest_reaction_by_r²SCAN+rVV10_at_400_C": {"equation": "OctSH → C₈H₁₇S* + H*, by S–H scission, with the H going to the face's N", "doubts": ["Some of these results are doubtful; see the notes after them."], "sort": "scission of its S–H bond at the face's N", "lengths_at_its_top_Å": {"S–H, parting": 1.57, "H–N, forming": 1.45}, "bader_charge_of_the_gas's_atoms_at_its_end_e": -0.32, "vibrations": "calculated", "log10_prefactor_per_second_at_400_C": 12.8, "notes_on_the_results": {"doubts": ["By r²SCAN+rVV10 at 400 °C its H could return within a second, so its rate holds only if that H is carried off."]}}, "other_reactions": [{"equation": "OctSH → C₈H₁₇S* + H*, by S–H scission, on the face's metal atoms", "doubts": ["Some of these results are doubtful; see the notes after them."], "notes_on_the_results": {"doubts": ["On its path the molecule comes near its periodic image, so the values include that contact.", "Its reaction energy is that of a lower form of the product, to which no way was calculated."]}}]}, "SiO₂": {"cell": "2.90 nm², 202 atoms before the gas, 1×1 k-points and 540 eV", "whole_molecule": {"held_by": "2 hydrogen bonds between its S and the face's H", "shortest_distances_Å": {"its S to the face's H": 2.22}, "bader_charge_of_the_bound_molecule_e": 0.09, "binding_energy_eV": {"r²SCAN+rVV10": -1.04, "rev-vdW-DF2": -1.0, "optB88-vdW": -1.32, "HSE06-D3(BJ)": -1.18, "ωB97M-V": -1.04, "spread": "0.32 eV (31%)"}, "vibrations": "calculated", "desorption": {"log10_prefactor_per_second_at_400_C": 18.1, "log10_rate_constant_per_second": {"r²SCAN+rVV10": [9.5, 11.5, 12.7], "rev-vdW-DF2": [9.9, 11.8, 12.9], "optB88-vdW": [6.8, 9.4, 10.9], "HSE06-D3(BJ)": [8.1, 10.3, 11.7], "ωB97M-V": [9.4, 11.4, 12.6], "spread": [3.1, 2.4, 2.0]}}}, "fastest_reaction_by_r²SCAN+rVV10_at_400_C": {"equation": "OH* + OctSH → C₈H₁₇S* + H₂O", "sort": "condensation of its S–H with the face's O–H group", "lengths_at_its_top_Å": {"S–H, parting": 1.53, "Si–O, parting": 1.91, "H–O, forming": 1.39, "Si–S, forming": 2.27}, "reaction_energy_with_the_by_product_in_the_gas_eV": {"r²SCAN+rVV10": -0.05, "rev-vdW-DF2": -0.09, "optB88-vdW": -0.36, "HSE06-D3(BJ)": -0.28, "ωB97M-V": -0.13, "spread": "0.31 eV"}, "desorption_barrier_of_the_by_product_eV": {"r²SCAN+rVV10": 0.56, "rev-vdW-DF2": 0.54, "optB88-vdW": 0.57, "HSE06-D3(BJ)": 0.55, "ωB97M-V": 0.5, "spread": "0.07 eV (12%)"}, "vibrations": "calculated", "log10_prefactor_per_second_at_400_C": 11.1}, "other_reactions": [{"equation": "OctSH → C₈H₁₇S* + H*, by S–H scission, opening one of the face's Si–O bonds", "doubts": ["Some of these results are doubtful; see the notes after them."], "notes_on_the_results": {"doubts": ["At 400 °C its product mostly falls back.", "A path with a saddle 0.32 eV lower was passed over, for its poorer product or its other stages.", "Its reaction energy is that of a lower form of the product, to which no way was calculated."]}}]}}, "inhibitor_layers": {"TiN(100)": {"form": "a layer of C₈H₁₇S from OctSH, held by S–Ti bonds (OctSH → C₈H₁₇S* + ½ H₂)", "doubts": ["Some of these results are doubtful; see the notes after them."], "molecules_in_the_cell": 10, "molecules_per_nm2": 5.6, "height_Å": 12.3, "bonds_to_the_face": {"S–Ti": {"for_each_molecule": 2.0, "mean_Å": 2.61}}, "share_of_the_face_hidden_from_above": 1.0, "widest_opening_from_above_Å": 0.0, "widest_opening_with_one_missing_Å": 0.5, "energy_of_adding_the_first_eV": {"r²SCAN+rVV10": -1.99, "rev-vdW-DF2": -1.69, "optB88-vdW": -1.97, "spread": "0.30 eV (15%)"}, "loss_by_heat": {"equation": "2 C₈H₁₇S* → C₁₆H₃₄S* + S*", "doubts": ["Some of these results are doubtful; see the notes after them."], "reaction_energy_eV": {"r²SCAN+rVV10": 0.89, "rev-vdW-DF2": 0.84, "optB88-vdW": 0.77, "spread": "0.12 eV (13%)"}, "vibrations": "calculated and estimated", "log10_rate_of_crossing_its_top_per_molecule_per_second": {"r²SCAN+rVV10": [-5.4, -1.1, 1.5], "rev-vdW-DF2": [-4.0, -0.1, 2.4], "optB88-vdW": [-3.2, 0.6, 3.0], "spread": [2.2, 1.7, 1.5]}, "notes_on_the_results": {"doubts": ["By r²SCAN+rVV10 at 400 °C its product mostly falls back, so its rate of crossing is an upper limit on its decomposing by this path.", "A stretch of its way has no located saddle, and a higher one may lie there.", "Bonds other than its own changed too, and the energies include that.", "In 2 C₈H₁₇S* → C₁₆H₃₄S* + S* nothing was followed to the gas. Its products lie where the path ended, which may be far above their lowest places. So the molecule may decompose nearly as fast as it crosses that top."]}}, "loss_by_H₂": {"equation": "C₈H₁₇S* + H₂ → OctSH + H*", "doubts": ["Some of these results are doubtful; see the notes after them."], "note": "In r²SCAN+rVV10 its top is crossed far faster than this, and the rate is set by the escape of what leaves.", "reaction_energy_with_the_by_product_adsorbed_eV": {"r²SCAN+rVV10": 0.95, "rev-vdW-DF2": 1.01, "optB88-vdW": 0.99, "spread": "0.06 eV (6%)"}, "reaction_energy_with_the_by_product_in_the_gas_eV": {"r²SCAN+rVV10": 2.53, "rev-vdW-DF2": 2.3, "optB88-vdW": 2.72, "spread": "0.42 eV (17%)"}, "the_same_with_the_product_settled_to_a_lower_form_which_the_rates_do_not_use_eV": {"r²SCAN+rVV10": 2.25, "rev-vdW-DF2": 2.03, "optB88-vdW": 2.44, "spread": "0.41 eV (18%)"}, "vibrations": "calculated", "notes_on_the_results": {"doubts": ["A stretch of its way has no located saddle, and a higher one may lie there.", "This is of H₂'s binding. No bound state of the whole molecule was found."]}}, "notes_on_the_results": {"doubts": ["One more molecule wasn't tried, as the search stops at 20 molecules or 440 atoms, so the layer may not be full."]}}, "SiO₂": {"no_layer": "No layer was built, since by r²SCAN+rVV10 the whole molecule leaves within a second even at 100 °C, and no reaction that was found would leave a lasting product within an hour at 1 kPa and up to 400 °C."}}, "precursor_on_a_full_layer": {"TiN(100)": {"note": "These take the layer as given, though r²SCAN+rVV10 doesn't show it to stay at 550 °C.", "cell": "1.78 nm², with 420 atoms in the slab and its layer, 2×2 k-points and a cutoff of 510 eV", "whole_molecule": {"held_by": "no bond or hydrogen bond, going by distances", "shortest_distances_Å": {"its Cl to an inhibitor's H": 2.83}, "height_of_its_Mo_above_the_undisturbed_layer's_highest_heavy_atom_Å": 2.9, "bader_charge_of_the_bound_molecule_e": -0.38, "binding_energy_eV": {"r²SCAN+rVV10": -0.81, "rev-vdW-DF2": -0.67, "optB88-vdW": -0.88, "spread": "0.21 eV (26%)"}, "vibrations": "estimated", "desorption": {"log10_prefactor_per_second_at_400_C": 16.8, "log10_rate_constant_per_second": {"r²SCAN+rVV10": [10.4, 11.8, 12.7], "rev-vdW-DF2": [11.8, 12.9, "at once"], "optB88-vdW": [9.7, 11.3, 12.3], "spread": [2.1, 1.6, null]}}}}}, "precursor_on_a_layer_with_one_molecule_missing": {"TiN(100)": {"note": "These take the layer as given, though r²SCAN+rVV10 doesn't show it to stay at 550 °C.", "cell": "1.78 nm², with 394 atoms in the slab and its layer, 2×2 k-points and a cutoff of 510 eV", "doubts": ["Some of these results are doubtful; see the notes after them."], "whole_molecule": {"held_by": "the charge that it has traded with the surface, with no bond or hydrogen bond, going by distances", "shortest_distances_Å": {"its Cl to an inhibitor's H": 2.75}, "height_of_its_Mo_above_the_undisturbed_layer's_highest_heavy_atom_Å": 1.3, "bader_charge_of_the_bound_molecule_e": -0.41, "binding_energy_eV": {"r²SCAN+rVV10": -0.99, "rev-vdW-DF2": -0.92, "optB88-vdW": -1.14, "spread": "0.22 eV (22%)"}, "vibrations": "estimated", "desorption": {"log10_prefactor_per_second_at_400_C": 16.8, "log10_rate_constant_per_second": {"r²SCAN+rVV10": [8.6, 10.5, 11.6], "rev-vdW-DF2": [9.3, 11.0, 12.1], "optB88-vdW": [7.2, 9.4, 10.7], "spread": [2.1, 1.6, 1.4]}}}, "notes_on_the_results": {"doubts": ["The bound precursor is partly or wholly an ion, with no bond to the face or the layer. Such ions repel, so this binding holds only for about one to a cell, and doesn't show that they would fill the sites. No hybrid checked that transfer of charge, which semilocal functionals tend to overstate.", "The search met a form of the layer that lies 0.18 eV below the one that it was given, and its energies count from that."]}}}, "comparison": {"about": "These are calculated steps on ideal slabs, and no forecast of whether or where a film grows, even where the methods agree. A rule that we built on such steps called 22 of 50 published cases of selective deposition rightly (44%), where always saying “no selectivity” gets 25. What follows comes from the same states as the rates above. The precursor's uptake is how often an empty site gains it for at least a second. Where the bound molecule stays that long, every collision is assumed to count, less any that a calculated saddle before that state turns back. Otherwise it's the collisions times the chance of its likeliest reaction that leaves its central atom there. It has a range where a product can fall back or carry that atom off, or where the whole molecule, if it ignored its neighbours, would fill most sites but leaves within a second, as the further step that uses that state up takes a second or no time. Where r²SCAN+rVV10 has a by-product leave within that second, its calculated exit is the further step, and gives no range. By our own criterion the inhibitor stays where a lone molecule takes the layer's form within 100 s at 100 Pa, and then can't return to the gas within a second. A form that loses an H to a metal, or an acidic one to a bare metallic nitride's N or a metal's adsorbed O (whose hop to the metal is assumed), stays instead unless it's over 0.2 eV uphill in free energy, with that H adsorbed or gone as H₂ at 0.1 Pa, and always where we lack the H's energy. The layer is then taken to be complete, unless heat removes one of its molecules, or takes one over the top of a scission on a metal (other than a β hydrogen's), within a second, which may only thin it, and the precursor then has no rate. Nor has it where a form that wouldn't last crosses such a top, or loses one of two fragments other than H, sooner than it returns to the gas. Otherwise, where no form stays the surface is taken to be clean, though a few molecules may still break there, and where only another form does, whose layer wasn't calculated, the precursor has no rate. A layer is full by our own cut-off on what a further molecule gains, and a missing molecule's site is as it was before the inhibitor came. Further bonds, cross-links and reactions of a molecule's leftover ligands are left out, and only a few sorts of loss were searched. A form that has given off a by-product is assumed not to return, though on a hydroxylated oxide it might, by taking a neighbouring OH's proton.", "the_inhibitor's_fate": {"TiN(100)": {"r²SCAN+rVV10": ["stays", "stays", "thins or decomposes"], "rev-vdW-DF2": ["stays", "stays", "thins or decomposes"], "optB88-vdW": ["stays", "thins or decomposes", "thins or decomposes"]}, "SiO₂": {"r²SCAN+rVV10": ["reacts too slowly to stay", "reacts too slowly to stay", "reacts too slowly to stay"], "rev-vdW-DF2": ["reacts too slowly to stay", "reacts too slowly to stay", "reacts too slowly to stay"], "optB88-vdW": ["reacts too slowly to stay", "reacts too slowly to stay", "reacts too slowly to stay"], "HSE06-D3(BJ)": ["reacts too slowly to stay", "reacts too slowly to stay", "reacts too slowly to stay"], "ωB97M-V": ["reacts too slowly to stay", "reacts too slowly to stay", "reacts too slowly to stay"]}}, "log10_of_the_precursor's_uptake_on_TiN(100)_over_that_on_SiO₂": {"without the inhibitor": {"r²SCAN+rVV10": [1.0, 1.8, 2.2], "rev-vdW-DF2": [2.0, 2.5, 2.8], "optB88-vdW": [0.0, 0.4, 1.0], "spread": [2.0, 2.1, 1.8]}}, "at_400_C": {"the inhibitor": "By r²SCAN+rVV10, on TiN(100) the inhibitor stays, and on SiO₂ it reacts too slowly to stay. On TiN(100) the layer's form lasts only if the H that it loses is carried off. On TiN(100) heat breaks up a better-held molecule of the layer in very roughly 10^1 s (2 C₈H₁₇S* → C₁₆H₃₄S* + S*, +0.9 eV), though its fragments may rejoin. What that leaves can differ from the calculated gap. By optB88-vdW, on TiN(100) it thins or decomposes.", "without the inhibitor": "By r²SCAN+rVV10, on TiN(100) the precursor binds by 6.6 eV and stays, and is assumed to be taken up at every collision, which is an upper limit, as any barrier on its way in is left out. On SiO₂ the precursor is taken up by reacting (O–H* + MoCl₅ → O–MoCl₄* + HCl), at about 10^2 s⁻¹. On SiO₂ that reaction may have an easier way than the one that is given, so the rate may be too low. Its calculated uptake is at least tenfold faster on TiN(100) by r²SCAN+rVV10 and rev-vdW-DF2, but within tenfold on the two by optB88-vdW. It's over 1 s⁻¹ on both by all 3 methods."}}, "run_times": {"about": "Measured hours of all the calculations that this pair draws on, most of which other records share. A card is a GPU.", "programs": ["dft", "dft", "PET-MAD-S 1.6.0", "dft-python", "simple-dftd3 1.7"], "r²SCAN+rVV10": {"core_hours": 4054.1}, "rev-vdW-DF2": {"core_hours": 388.67}, "optB88-vdW": {"core_hours": 415.73}, "HSE06-D3(BJ)": {"core_hours": 1.41, "card_hours": 0.13}, "ωB97M-V": {"core_hours": 0.08, "card_hours": 0.2}, "searches, and other runs": {"core_hours": 1430.98, "card_hours": 0.25}}}